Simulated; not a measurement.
{"formula": "La2SiO5", "space_group": "P2_1/c", "property": "orbital make-up of the electronic states", "method": {"name": "r²SCAN, with Löwdin's projections of the states", "program": "our DFT code", "known_error": "In our tests on 61 crystals, our DFT code and VASP agreed within 0.05 eV on a centre and 1 point on a share nine times in ten, but another choice of orbitals often changes a share by 10 to 60% of itself, and typically moves a centre by 0.1 eV, or by 0.3 for an early metal's d and 0.7 for a metal's p."}, "notes": ["Our DFT code projects the states on free atoms' orbitals, made orthogonal by Löwdin's method, and our own script averages over energy, so counts and shares are approximate.", "A shell's centre is the mean energy of the middle 80% of its filled states, over all its element's atoms, and its marks are the means around their 10% and 90% points. Its count includes its share of the bonds, so a formally empty shell has one too.", "What a shell has below the lowest energy that is counted, as in the 2s bands of N, O and F, is left out, so its count can be short.", "Energies are from the valence-band top, and states are counted down to −12 eV. A shell may have gaps between its marks, so its centre is a mean and needn't be a level. Weight in a distant band can pull a mark far out, and the centre too.", "The shares of the highest filled and the lowest empty state are means over any states that are degenerate with them. Those within 0.3 eV can differ, since a flatter band nearby can outweigh that state.", "The rest of the states lies in shells that aren't named, such as most elements' outer s, or in no orbital, as between the atoms. At the lowest empty state it is so large that the named shells are a poor description. Most metals' empty p shells aren't projected on, so their neighbours' counts and shares take in part of that weight.", "The d shell of La is wide enough to take in part of the neighbours' states, so its weight in the filled states can be too high.", "The f shell of La is empty in the free atom, so its count is mixed in from other states, and its weight in the filled states depends much on the projection.", "r²SCAN puts the empty f levels of La too low, so their share of the lowest empty states can be too high.", "The remaining notes are on the crystal's structure and ground state.", "A crystal with this formula and space group has been made, but this one began from another, predicted structure, and needn't have the same arrangement of atoms.", "The gap in r²SCAN is typically 20 to 30% too narrow, by our tests."], "values": {"filled_shells": {"La 5d": {"electrons_per_atom": 1.1, "centre_eV": -2.11, "lower_mark_eV": -4.1, "upper_mark_eV": -0.7}, "La 4f": {"electrons_per_atom": 0.2, "centre_eV": -1.06, "lower_mark_eV": -3.1, "upper_mark_eV": -0.2}, "Si 3p": {"electrons_per_atom": 0.8, "centre_eV": -3.63, "lower_mark_eV": -4.2, "upper_mark_eV": -2.3}, "O 2p": {"electrons_per_atom": 4.9, "centre_eV": -1.77, "lower_mark_eV": -4.2, "upper_mark_eV": -0.3}}, "shares_within_0.3_eV_of_the_valence_band_top_percent": {"O 2p": 91, "La 5d": 3, "La 4f": 2, "the rest": 3}, "shares_within_0.3_eV_of_the_conduction_band_bottom_percent": {"La 5d": 46, "La 4f": 39, "O 2p": 6, "Si 3p": 1, "the rest": 8}, "shares_of_the_highest_filled_state_percent": {"O 2p": 93, "La 4f": 3, "La 5d": 3, "the rest": 1}, "shares_of_the_lowest_empty_state_percent": {"La 5d": 28, "La 4f": 16, "O 2p": 5, "Si 3p": 2, "the rest": 49}}, "structure": {"cell": {"a": 4.28, "b": 10.501, "c": 10.494, "beta": 90.72}, "sites": [["La", "4e", 0.2398, 0.0626, 0.139], ["La", "4e", 0.2447, 0.7081, 0.0787], ["Si", "4e", 0.3325, 0.1359, 0.7004], ["O", "4e", 0.2322, 0.2476, 0.2987], ["O", "4e", 0.2336, 0.5137, 0.2216], ["O", "4e", 0.2471, 0.5973, 0.4821], ["O", "4e", 0.2617, 0.1863, 0.5557], ["O", "4e", 0.2928, 0.6339, 0.7675]], "relaxed_in": "r²SCAN", "starting_structure": "a calculated one from the Alexandria database"}, "ground_state": {"method": "r²SCAN", "program": "our DFT code", "energy_above_hull_meV_per_atom": 66, "magnetic_order": "none"}, "notes_on_the_results": {"notes": ["The remaining notes are on the crystal's structure and ground state.", "The crystal lies 66 meV per atom above another structure of this formula, one from the Materials Project in space group P2_1/c too but with its atoms arranged differently."]}, "run_times": {"this_property": ["Our DFT code, r²SCAN single point with density of states (32 atoms, 54 k-points, 468-point k-mesh for the density of states): 89 s on 16 vCPUs (AMD EPYC)."]}}